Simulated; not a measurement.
{"formula": "ScAgInSn", "space_group": "Pmmm", "property": "relaxed structure and formation energy", "method": {"name": "r²SCAN", "program": "dft", "known_error": "On alloys and other crystals with few anions or none in our tests, it missed measured formation enthalpies by 0.05 eV per atom and volumes by 1.5% on average. Its competing phases and elements may have used one too. Put on one zero, their energies agreed within 0.13 meV per atom in nine of ten, but about one magnetic run in fifty ended in another state."}, "notes": ["A learned potential took the relaxation's first steps, and DFT finished it. No distortion of lower symmetry was looked for, except any that an order of spins or orbitals brings, so the crystal may be unstable against one.", "The values with spin–orbit coupling rest on a further run, with no atom moved. All the others leave it out.", "The hull is built from a list of measured and predicted phases of these elements, in the same method. Most of those were relaxed by a learned potential and then loosely by DFT, which in a few left the potential's cell as it was.", "In our tests the cohesive energies of 22 transition metals missed by 0.4 eV per atom on average, and a compound carries its elements' errors in proportion.", "The states at the Fermi level are averaged over about 0.1 eV.", "Our list of phases has no other structure of this formula, so none was compared.", "r²SCAN puts grey tin, the reference for Sn, about 0.1 eV per atom too far below white tin, the metal (against the real difference in Mehl et al., arXiv:2010.07168). So a metal's formation energy can be about 0.1 eV too high for each Sn atom, as our fit to measured intermetallics also finds, with a wide scatter. That changes its energy above the hull only where elemental Sn is a competing phase."], "values": {"formation_energy_eV_per_atom": -0.374, "energy_above_hull_meV_per_atom": 17, "cohesive_energy_eV_per_atom": 3.51, "band_gap_eV": 0.0, "states_at_fermi_level_per_eV_per_atom": 0.32, "unenhanced_sommerfeld_coefficient_mJ_per_K2_per_mol_of_atoms": 0.76, "density_g_per_cm3": 7.57, "volume_Å3_per_atom": 21.18, "magnetic_order": "none", "formation_energy_with_spin_orbit_eV_per_atom": -0.375, "band_gap_with_spin_orbit_eV": 0.0, "states_at_fermi_level_with_spin_orbit_per_eV_per_atom": 0.32, "dimensions_of_bonding": 3, "is_polar": false, "nearest_neighbours_Å": {"Ag–In": 3.03, "Sc–Sn": 3.03}, "neighbours": {"Sc": "4 Sn at 3.03 Å, 4 In at 3.13 Å and 4 Ag at 3.16 Å [cuboctahedron]", "Ag": "4 In at 3.03 Å, 4 Sn at 3.13 Å and 4 Sc at 3.16 Å [cuboctahedron]", "In": "4 Ag at 3.03 Å, 4 Sc at 3.13 Å and 4 Sn at 3.16 Å [cuboctahedron]", "Sn": "4 Sc at 3.03 Å, 4 Ag at 3.13 Å and 4 In at 3.16 Å [cuboctahedron]"}, "lowest_mixture_of_other_formulas": [{"formula": "ScAgSn", "space_group": "P6_3mc", "share_of_atoms": 0.536, "formation_energy_eV_per_atom": -0.499, "structure_is_by_analogy": true}, {"formula": "Sc2AgIn5", "space_group": "Pbam", "share_of_atoms": 0.286, "formation_energy_eV_per_atom": -0.409, "structure_is_by_analogy": true}, {"formula": "AgIn2", "space_group": "Fm-3m", "share_of_atoms": 0.107, "formation_energy_eV_per_atom": -0.066, "structure_is_by_analogy": true}, {"formula": "Sn", "share_of_atoms": 0.071}], "energy_above_that_mixture_meV_per_atom": 17}, "structure": {"cell": {"a": 4.246, "b": 4.33, "c": 4.607}, "sites": [["Sc", "1a", 0, 0, 0], ["Ag", "1g", 0, 0.5, 0.5], ["In", "1d", 0.5, 0, 0.5], ["Sn", "1f", 0.5, 0.5, 0]], "relaxed_in": "r²SCAN", "before_relaxation": {"source": "a calculated one from the Alexandria database", "space_group": "Pmmm", "cell": {"a": 4.252, "b": 4.365, "c": 4.651}, "sites": [["Sc", "1a", 0, 0, 0], ["Ag", "1g", 0, 0.5, 0.5], ["In", "1d", 0.5, 0, 0.5], ["Sn", "1f", 0.5, 0.5, 0]]}}, "notes_on_the_results": {"notes": ["The formation energy is relative to hcp Sc (ferromagnetic in r²SCAN, unlike the real metal; the moments lower that metal by about 40 meV per Sc atom), fcc Ag, tetragonal In and grey Sn.", "The ScAgSn in the mixture lies 9 meV per atom below a measured form, which is in space group Ima2 (COD 4307155).", "The AgIn₂ in the mixture lies 19 meV per atom below a measured form, which is in space group I4/mcm (COD 1509415).", "No lower state came from starting with parallel or opposed spins."]}, "run_times": {"relaxation_and_ground_state": ["The learned potential PET-MAD, first guess at the structure, which DFT may not use (4 atoms): 9 s on 4 vCPUs (Intel Xeon).", "r²SCAN single point, 10 runs: from 6 s (4 atoms, 120 k-points, spin-polarised) to 17 s (8 atoms, 192 k-points, spin-polarised, light settings) on 4 vCPUs (AMD EPYC), summing to 2.0 min.", "r²SCAN relaxation (4 atoms, 432 k-points, 5 steps): 13 s on 4 vCPUs (AMD EPYC).", "r²SCAN relaxation (4 atoms, 2,420 k-points, 5 steps): 14 s on 16 vCPUs (AMD EPYC).", "r²SCAN single point with band energies (4 atoms, 500 k-points, bands at 426 k-points): 18 s on 4 vCPUs (AMD EPYC).", "r²SCAN single point with density of states (4 atoms, 2,000 k-points): 22 s on 4 vCPUs (AMD EPYC).", "r²SCAN+SOC single point with density of states (4 atoms, 2,000 k-points): 21 s on 16 vCPUs (AMD EPYC).", "Together these used 22 vCPU-minutes."]}}